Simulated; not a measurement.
{"material": "amorphous SiO₂/largely crystalline HfO₂ with an oxide layer of 75% Dy and 25% Ca", "family": "dipole layers between amorphous silica and largely crystalline hafnia", "design": {"dopant": "Ca", "codopant": "Dy", "share": 75}, "added_cations_1e14_per_cm2": {"Ca": 1.81, "Dy": 5.44}, "method": "Learned potentials made this structure. NEP89 quenched the two films, and PET-MAD relaxed them, and then, with every mass set to 25 u, melted the middle of the stack at 5000 K, held it at 3200 K for 4.5 ps, cooled it to 1400 K in 9 ps and then to 100 K, and relaxed it. r²SCAN in our DFT code at 500 eV (PAW, Γ point, dipole correction) then relaxed it for up to 12 steps, towards 0.12 eV/Å. Atoms tagged 0 stayed where the potentials put them, and those tagged 2 moved as one body. The undoped stacks' and crystalline oxides' values were calculated beforehand in our DFT code, with the same PAW files. A threshold shift is the vacuum step of a blank, which is the same stack with a layer of HfO₂, less this stack's. The learned potential is poor for open 4f shells, so it melted Y in place of Dy, and only the DFT relaxation tells the two apart. There Dy is trivalent, with its 4f electrons held in the core, so their levels are left out of the gap.", "check_against_measurements": "This method missed its check: for six elements, differences between mean shifts were 0.32 V off, where 0.25 was allowed and predicting no change gives 0.44. That supports a large change's direction, and not its size. The other quantities are unchecked. No measured shift was compared for Ca. Measured with Dy alone, in other stacks: about −0.25 V from a 1 nm cap, of which an unknown share reached the interface (Van Elshocht et al., Journal of Vacuum Science and Technology B 27, 209, 2009).", "limits": "There is no silicon channel, gate metal or fixed charge, and the layer was put at the interface by hand. The potentials have no explicit long-range electrostatics. PET-MAD's energies favour large dipoles more than r²SCAN's do, so it probably exaggerates differences between layers. The slab's free faces can set its gap. The melt's height is fixed by an assumed volume for each oxide, which the added thickness mostly repeats.", "note": "This is one small glass. Its step scatters from glass to glass by 0.6 to 1.2 V, depending on the layer, so only the mean of many is a prediction. A state's shares are as our DFT code divides it among the atoms, and another division would give other shares.", "caution": "Some of these results are doubtful; see the notes after them.", "zero_of_the_shifts": "The blank only adds HfO₂ to HfO₂, which should shift nothing, yet its vacuum step lies 0.26 ± 0.05 V from that of the stack with no layer, for an unknown cause. So the zero of these shifts is unsure by about that much, and those from the blank were mostly more negative than the measured ones.", "threshold_shift_of_all_cells_V": {"mean": -0.595, "standard_error": 0.078, "cells": 128, "mean_from_the_stack_with_no_layer": -0.33}, "r2SCAN": {"vacuum_step_hafnia_less_silica_eV": -0.819, "slab_gap_eV": 3.866, "highest_filled_state_shares": {"O": 0.96, "Si": 0.0, "Hf": 0.04, "Dy": 0.0, "Ca": 0.0}, "lowest_empty_state_shares": {"O": 0.56, "Si": 0.02, "Hf": 0.29, "Dy": 0.12, "Ca": 0.01}, "threshold_shift_V": -0.208, "largest_force_left_eV_per_angstrom": 0.09, "dopants": {"Ca": {"effective_coordination_number": 5.43, "oxygen_bond_angstrom": 2.405, "share_of_its_oxygens_on_Si": 0.75, "share_of_its_oxygens_on_Hf": 0.33}, "Dy": {"effective_coordination_number": 5.02, "oxygen_bond_angstrom": 2.243, "share_of_its_oxygens_on_Si": 0.4, "share_of_its_oxygens_on_Hf": 0.67}}, "Si_O_Si_bridges": 40, "oxygens_on_one_Si": 16, "O_O_bonds": 0}, "structure_from_the_learned_potentials": {"cell_angstrom": [10.5, 10.5, 29.0], "elements": "O Si O Si O O O O O O Si O Si O O O O Si O Si O O O Si O O Si O O O O Si Si Si O O Si O Si O O O O O O O Si Si Si O Si O Si Si O Si O O O O Si O Si Si O O O O O O Si O O Hf O O O O O O O Hf O O Hf O O Hf Hf Hf Hf O O O O O Hf O O O O O Hf O Hf Hf Hf O Hf O Hf Hf O O O Hf O Hf Hf O O O O Hf O O O O O O Hf O O Hf O O Hf O O Hf Hf O O O Dy Ca Dy O O O O O Dy O O O Dy Dy O O O Dy Ca", "tags": "1000110001011011010110111001100111110001110011100010011110000100000001001121121222111222111222112121122121211221121121122122122221122211211222111111111111111111111", "positions_angstrom": [[1.461, 3.594, 9.75], [8.499, 0.38, 6.361], [6.005, 5.307, 7.953], [9.253, 5.872, 6.896], [5.414, 2.448, 12.303], [6.998, 3.803, 9.826], [2.183, 1.842, 8.142], [8.112, 10.235, 7.804], [0.698, 2.908, 6.222], [6.45, 8.866, 9.212], [9.8, 2.844, 7.069], [8.498, 4.77, 12.14], [1.025, 2.098, 9.227], [5.594, 0.103, 7.335], [2.568, 5.808, 10.351], [8.46, 6.807, 15.446], [1.512, 9.627, 7.81], [6.24, 7.941, 10.492], [10.091, 1.973, 8.405], [7.716, 6.185, 12.318], [4.273, 3.965, 9.573], [7.318, 10.379, 5.349], [6.641, 0.915, 9.736], [2.863, 4.23, 10.321], [6.249, 8.753, 11.891], [7.854, 5.862, 6.064], [1.434, 7.113, 6.047], [0.854, 1.144, 10.507], [2.742, 8.341, 9.805], [1.994, 0.681, 5.781], [9.397, 4.352, 7.435], [10.499, 1.186, 11.891], [9.777, 4.037, 13.052], [2.191, 0.804, 14.223], [1.041, 0.672, 13.018], [4.912, 7.032, 10.371], [5.011, 2.874, 6.146], [5.503, 6.865, 5.846], [4.252, 7.87, 5.854], [7.464, 6.794, 10.808], [3.19, 7.333, 12.373], [9.836, 2.687, 12.086], [9.069, 6.907, 8.16], [4.816, 9.271, 5.138], [9.066, 0.418, 11.768], [3.032, 3.685, 11.847], [4.08, 3.027, 12.928], [2.5, 8.381, 8.202], [2.096, 2.129, 6.537], [8.59, 2.023, 6.339], [3.341, 7.171, 10.777], [5.71, 4.23, 5.565], [5.738, 3.947, 8.83], [5.791, 5.023, 14.342], [5.572, 6.103, 15.487], [9.575, 7.441, 14.488], [4.322, 4.423, 13.84], [1.685, 7.072, 7.666], [0.053, 6.23, 5.928], [9.991, 10.393, 6.055], [1.025, 9.971, 6.28], [6.784, 3.832, 14.595], [6.66, 10.376, 8.517], [6.28, 5.552, 6.352], [3.852, 8.416, 7.321], [5.303, 1.534, 5.264], [3.381, 3.003, 6.112], [5.571, 2.79, 7.691], [1.128, 8.597, 5.452], [9.681, 9.072, 14.412], [5.718, 0.02, 5.712], [2.946, 6.941, 5.361], [1.538, 2.623, 18.922], [6.995, 6.89, 16.707], [6.404, 9.256, 22.042], [7.835, 7.267, 18.587], [2.848, 0.066, 18.113], [6.401, 4.009, 22.044], [9.666, 2.992, 17.446], [8.154, 3.683, 23.854], [8.154, 8.935, 23.855], [4.652, 5.124, 22.337], [1.024, 8.783, 16.733], [5.685, 8.602, 16.402], [0.961, 3.876, 17.406], [9.902, 9.258, 22.039], [1.16, 1.241, 23.802], [8.152, 10.372, 22.329], [3.094, 1.395, 19.655], [2.899, 6.097, 19.666], [8.019, 3.182, 16.097], [9.906, 1.283, 21.848], [4.654, 1.241, 23.801], [2.9, 4.011, 22.044], [1.603, 4.727, 15.707], [1.255, 0.201, 20.224], [4.654, 10.371, 22.33], [3.075, 7.243, 15.482], [1.151, 3.681, 23.862], [1.067, 5.429, 20.223], [10.193, 8.207, 19.407], [6.403, 6.534, 21.852], [2.902, 7.787, 23.434], [10.498, 5.687, 17.787], [2.902, 2.534, 23.429], [6.309, 1.037, 19.709], [9.903, 2.537, 23.43], [2.583, 7.76, 18.506], [6.909, 0.027, 16.18], [1.148, 8.934, 23.856], [1.153, 5.122, 22.336], [9.734, 6.236, 19.613], [8.234, 0.012, 20.224], [2.905, 1.287, 21.842], [4.842, 2.443, 19.311], [1.605, 6.662, 16.643], [4.649, 3.681, 23.858], [8.429, 9.183, 18.703], [10.17, 10.35, 16.007], [9.906, 4.006, 22.043], [8.146, 1.244, 23.799], [1.25, 1.018, 15.537], [1.159, 6.494, 23.806], [1.152, 10.374, 22.329], [8.265, 5.101, 20.215], [2.907, 6.537, 21.85], [2.901, 9.262, 22.047], [9.902, 6.533, 21.852], [8.155, 6.493, 23.807], [6.449, 10.085, 14.284], [1.248, 9.378, 18.739], [6.401, 1.284, 21.843], [4.654, 8.931, 23.855], [6.404, 7.785, 23.434], [2.57, 5.21, 17.947], [7.676, 2.494, 19.484], [9.903, 7.789, 23.431], [4.624, 5.293, 20.131], [0.539, 4.936, 12.736], [6.401, 2.536, 23.427], [8.155, 5.123, 22.334], [4.653, 6.491, 23.811], [8.424, 9.188, 16.685], [8.656, 1.044, 15.497], [2.231, 5.701, 13.737], [8.836, 5.342, 9.625], [6.442, 4.269, 19.264], [10.079, 0.067, 18.097], [9.385, 3.711, 14.551], [3.154, 2.063, 13.838], [6.567, 1.917, 16.666], [4.574, 0.048, 20.262], [7.983, 9.539, 12.979], [0.52, 6.857, 14.751], [6.661, 10.194, 18.265], [3.171, 10.038, 14.522], [3.559, 9.145, 16.543], [7.25, 2.182, 11.244], [8.768, 7.265, 12.992], [6.318, 6.005, 13.078], [7.22, 4.85, 17.252], [9.798, 1.798, 19.569], [4.761, 8.454, 13.711]]}, "structure_after_r2SCAN": {"cell_angstrom": [10.5, 10.5, 29.0], "elements": "O Si O Si O O O O O O Si O Si O O O O Si O Si O O O Si O O Si O O O O Si Si Si O O Si O Si O O O O O O O Si Si Si O Si O Si Si O Si O O O O Si O Si Si O O O O O O Si O O Hf O O O O O O O Hf O O Hf O O Hf Hf Hf Hf O O O O O Hf O O O O O Hf O Hf Hf Hf O Hf O Hf Hf O O O Hf O Hf Hf O O O O Hf O O O O O O Hf O O Hf O O Hf O O Hf Hf O O O Dy Ca Dy O O O O O Dy O O O Dy Dy O O O Dy Ca", "tags": "1000110001011011010110111001100111110001110011100010011110000100000001001121121222111222111222112121122121211221121121122122122221122211211222111111111111111111111", "positions_angstrom": [[1.428, 3.708, 9.613], [8.499, 0.38, 6.361], [6.005, 5.307, 7.953], [9.253, 5.872, 6.896], [5.332, 2.527, 12.363], [6.988, 3.807, 9.835], [2.183, 1.842, 8.142], [8.112, 10.235, 7.804], [0.698, 2.908, 6.222], [6.411, 8.873, 9.158], [9.8, 2.844, 7.069], [8.573, 4.942, 12.061], [1.025, 2.163, 9.21], [5.594, 0.103, 7.335], [2.581, 5.825, 10.486], [8.325, 7.1, 15.438], [1.512, 9.627, 7.81], [6.204, 7.96, 10.444], [10.091, 1.973, 8.405], [7.716, 6.31, 12.211], [4.26, 4.022, 9.537], [7.318, 10.379, 5.349], [6.64, 0.9, 9.76], [2.836, 4.254, 10.283], [6.174, 8.78, 11.833], [7.854, 5.862, 6.064], [1.434, 7.113, 6.047], [0.855, 1.273, 10.529], [2.728, 8.344, 9.8], [1.994, 0.681, 5.781], [9.397, 4.352, 7.435], [10.511, 1.389, 11.918], [9.81, 4.267, 13.063], [2.086, 1.036, 14.278], [1.031, 0.792, 13.022], [4.897, 7.025, 10.321], [5.011, 2.874, 6.146], [5.503, 6.865, 5.846], [4.252, 7.87, 5.854], [7.5, 6.897, 10.695], [3.225, 7.505, 12.386], [10.001, 2.912, 12.151], [9.069, 6.907, 8.16], [4.816, 9.271, 5.138], [9.027, 0.706, 11.806], [2.92, 3.491, 11.701], [3.963, 3.136, 12.894], [2.5, 8.381, 8.202], [2.096, 2.129, 6.537], [8.59, 2.023, 6.339], [3.356, 7.215, 10.808], [5.71, 4.23, 5.565], [5.738, 3.947, 8.83], [5.651, 5.274, 14.117], [5.43, 6.508, 15.116], [9.423, 7.711, 14.45], [4.18, 4.643, 13.639], [1.685, 7.072, 7.666], [0.053, 6.23, 5.928], [9.991, 10.393, 6.055], [1.025, 9.971, 6.28], [6.624, 4.112, 14.522], [6.66, 10.376, 8.517], [6.28, 5.552, 6.352], [3.852, 8.416, 7.321], [5.303, 1.534, 5.264], [3.381, 3.003, 6.112], [5.571, 2.79, 7.691], [1.128, 8.597, 5.452], [9.479, 9.343, 14.345], [5.718, 0.02, 5.712], [2.946, 6.941, 5.361], [1.245, 3.004, 18.894], [6.767, 7.175, 16.58], [6.094, 9.678, 21.975], [7.531, 7.644, 18.464], [2.548, 0.444, 18.073], [6.092, 4.431, 21.976], [9.383, 3.377, 17.442], [7.845, 4.105, 23.787], [7.844, 9.356, 23.788], [4.342, 5.545, 22.27], [0.734, 9.118, 16.698], [5.486, 8.918, 16.242], [0.687, 4.254, 17.388], [9.593, 9.679, 21.971], [0.851, 1.663, 23.734], [7.843, 10.794, 22.261], [2.801, 1.788, 19.601], [2.614, 6.508, 19.646], [7.814, 3.468, 16.027], [9.596, 1.704, 21.78], [4.345, 1.663, 23.734], [2.591, 4.432, 21.977], [1.4, 5.06, 15.715], [0.933, 0.603, 20.163], [4.345, 10.793, 22.262], [2.894, 7.551, 15.578], [0.842, 4.103, 23.795], [0.764, 5.847, 20.168], [9.879, 8.602, 19.34], [6.094, 6.955, 21.785], [2.593, 8.209, 23.366], [10.207, 6.067, 17.738], [2.593, 2.956, 23.362], [6.015, 1.4, 19.617], [9.594, 2.958, 23.362], [2.31, 8.166, 18.489], [6.692, 0.366, 16.025], [0.839, 9.356, 23.789], [0.843, 5.543, 22.269], [9.442, 6.636, 19.553], [7.918, 0.385, 20.134], [2.596, 1.709, 21.774], [4.545, 2.819, 19.235], [1.336, 7.032, 16.647], [4.339, 4.103, 23.79], [8.122, 9.556, 18.6], [9.941, 10.664, 15.931], [9.597, 4.428, 21.976], [7.836, 1.666, 23.732], [1.057, 1.306, 15.508], [0.85, 6.915, 23.738], [0.842, 10.795, 22.261], [7.964, 5.504, 20.138], [2.598, 6.959, 21.782], [2.592, 9.683, 21.98], [9.593, 6.955, 21.785], [7.845, 6.915, 23.74], [6.407, 10.362, 14.1], [0.944, 9.781, 18.687], [6.092, 1.705, 21.776], [4.345, 9.352, 23.788], [6.094, 8.207, 23.366], [2.274, 5.599, 17.95], [7.369, 2.868, 19.392], [9.594, 8.211, 23.364], [4.332, 5.691, 20.072], [0.569, 5.186, 12.791], [6.092, 2.958, 23.36], [7.845, 5.545, 22.267], [4.344, 6.912, 23.744], [8.185, 9.554, 16.59], [8.461, 1.419, 15.451], [2.185, 6.015, 13.841], [8.876, 5.349, 9.628], [6.146, 4.647, 19.211], [9.799, 0.446, 18.013], [9.262, 4.004, 14.528], [3.065, 2.297, 13.949], [6.32, 2.24, 16.533], [4.28, 0.431, 20.187], [7.888, 9.688, 12.8], [0.386, 7.183, 14.708], [6.36, 10.565, 18.132], [3.069, 10.294, 14.63], [3.391, 9.442, 16.634], [7.138, 2.23, 11.281], [8.669, 7.434, 12.957], [6.262, 6.04, 12.791], [6.874, 5.205, 17.152], [9.502, 2.16, 19.501], [4.691, 8.692, 13.792]]}, "notes_on_the_results": {"known_limit": "Where our DFT code holds a lanthanide's 4f shell in the core, it uses pslibrary's PAW files with an added f projector. That projector was set by agreement with VASP, so a repeat in VASP isn't wholly independent. "}, "run_times": ["melt and quench of 2 cells with the learned potential PET-MAD, 64 runs (163 atoms): 2,611 to 8,496 s each on 4 vCPUs (AMD EPYC, Intel Xeon).", "r²SCAN relaxation in our DFT code, 128 runs (163 atoms): 133 to 1,072 s each on 16 vCPUs (AMD EPYC, Intel Xeon).", "HSE06 single point in our DFT code, 4 runs (163 atoms): 507 to 1,267 s each on 16 vCPUs (AMD EPYC, Intel Xeon)."]}